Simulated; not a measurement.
{"formula": "Ca2CrO3(PO4)", "space_group": "Cm", "property": "phonon spectrum", "method": {"name": "harmonic phonons by finite displacements in r²SCAN+U", "program": "Our DFT code for the forces and phonopy 4.13 for the interpolation, with our own scripts for the force constants and sums", "known_error": "In our tests of r²SCAN, 11 of 136 crystals with a measured structure had an imaginary mode, and in 7 crystals whose lowest mode was at 20i to 73i cm⁻¹, VASP's lay within 9 cm⁻¹ of it."}, "notes": ["The force constants are from frozen waves at 6 distinct wavevectors, on a superlattice that is at least 9 Å across.", "The LO–TO splitting is from Born charges and ε∞ found by perturbation theory in our DFT code with PBEsol+U, on the crystal as relaxed in PBEsol+U, with a U of 2.8 eV on Cr, so the longitudinal modes and the highest frequency are less sure than the rest.", "The optical frequencies at Γ are without the shift of the longitudinal modes.", "The zone's boundary is listed only where a wave doubles the cell.", "The dispersion's lines are in the reciprocal axes of the conventional cell, and run from Γ up to the wave that doubles the primitive cell. A point with * is interpolated, which is least sure for the lowest branches, and can make a real mode imaginary. At ζ = 0 the longitudinal modes have their shift for that direction. On a superlattice under 10 Å across, a low mode with * can be off by half or more, as one was in our test of HfVGe.", "A negative frequency is an imaginary one.", "Wavevectors q are in the reciprocal axes of the conventional cell. After ≡ comes the shortest equivalent one.", "The remaining notes are on the crystal's structure and ground state.", "r²SCAN+U can choose the wrong magnetic order, or give one to a crystal that really has none."], "caution": "Some of these results are doubtful; see the notes after them.", "values": {"has_imaginary_modes": true, "most_imaginary_frequency_cm-1": -39, "most_imaginary_at": "q = (1, 0, 1/2) ≡ (0, 1, 1/2)", "highest_frequency_cm-1": 1127, "optical_frequencies_at_gamma_cm-1": [72, 118, 124, 145, 152, 162, 201, 209, 234, 259, 265, 303, 307, 336, 343, 345, 354, 395, 424, 436, 521, 539, 623, 768, 855, 882, 973, 1013, 1052, 1064], "highest_longitudinal_frequency_at_gamma_cm-1": 1120, "frequencies_at_zone_boundary_cm-1": {"q = (1, 0, 1/2) ≡ (0, 1, 1/2)": [-39, 57, 96, 116, 130, 131, 144, 155, 156, 170, 209, 250, 257, 281, 286, 308, 336, 343, 350, 364, 384, 406, 421, 537, 542, 630, 808, 859, 908, 973, 1016, 1072, 1085], "q = (0, 0, 1/2)": [-29, 101, 101, 115, 136, 151, 183, 187, 195, 202, 210, 228, 239, 256, 258, 302, 340, 344, 367, 378, 399, 408, 420, 533, 540, 626, 762, 860, 925, 975, 1013, 1048, 1127], "q = (1/2, 1/2, 0)": [13, 64, 111, 115, 123, 138, 149, 166, 176, 194, 210, 224, 239, 252, 287, 301, 338, 342, 364, 392, 411, 420, 454, 519, 546, 629, 794, 874, 914, 980, 1034, 1060, 1100], "q = (1/2, 1/2, 1/2)": [49, 76, 99, 107, 120, 136, 157, 174, 192, 204, 215, 227, 241, 255, 264, 285, 342, 355, 366, 373, 397, 403, 441, 534, 544, 623, 783, 860, 921, 979, 1028, 1060, 1098], "q = (1, 0, 0) ≡ (0, 1, 0)": [66, 83, 107, 124, 130, 153, 163, 165, 182, 194, 195, 224, 236, 272, 292, 312, 342, 346, 349, 385, 408, 411, 430, 519, 543, 632, 813, 861, 896, 976, 1020, 1075, 1089]}, "dispersion_cm-1": {"(ζ, 0, 0)": {"ζ = 0": [0, 0, 0, 72, 118, 130, 145, 152, 162, 201, 212, 239, 259, 273, 303, 307, 338, 343, 354, 358, 408, 436, 477, 522, 539, 638, 768, 872, 917, 986, 1048, 1052, 1091], "ζ = 1/2*": [-17, 87, 96, 114, 132, 136, 137, 162, 175, 191, 193, 222, 243, 272, 279, 312, 339, 346, 365, 381, 411, 418, 460, 520, 544, 633, 793, 869, 913, 982, 1040, 1071, 1086], "ζ = 7/12*": [-20, 100, 105, 115, 134, 135, 139, 164, 175, 189, 203, 228, 239, 264, 276, 312, 340, 347, 365, 386, 411, 414, 455, 519, 545, 631, 799, 868, 910, 981, 1037, 1075, 1083], "ζ = 1": [66, 83, 107, 124, 130, 153, 163, 165, 182, 194, 195, 224, 236, 272, 292, 312, 342, 346, 349, 385, 408, 411, 430, 519, 543, 632, 813, 861, 896, 976, 1020, 1075, 1089]}, "(0, ζ, 0)": {"ζ = 0": [0, 0, 0, 84, 118, 124, 147, 152, 171, 201, 209, 234, 265, 278, 306, 307, 336, 345, 354, 390, 395, 423, 436, 521, 547, 623, 848, 855, 882, 973, 1013, 1064, 1104], "ζ = 1/6*": [-19, 26, 41, 86, 117, 129, 146, 152, 175, 196, 214, 232, 260, 278, 303, 310, 336, 344, 358, 385, 399, 424, 434, 521, 547, 623, 842, 858, 883, 973, 1014, 1064, 1103], "ζ = 1/2*": [26, 68, 76, 120, 122, 140, 150, 154, 183, 196, 217, 223, 233, 278, 297, 313, 339, 345, 365, 374, 406, 424, 426, 519, 546, 627, 825, 861, 890, 975, 1017, 1067, 1098], "ζ = 1": [66, 83, 107, 124, 130, 153, 163, 165, 182, 194, 195, 224, 236, 272, 292, 312, 342, 346, 349, 385, 408, 411, 430, 519, 543, 632, 813, 861, 896, 976, 1020, 1075, 1089]}, "(0, 0, ζ)": {"ζ = 0": [0, 0, 0, 72, 118, 125, 145, 152, 162, 201, 222, 254, 259, 300, 303, 316, 340, 343, 346, 354, 398, 424, 436, 524, 539, 623, 768, 856, 925, 983, 1013, 1052, 1120], "ζ = 1/4*": [13, 71, 81, 100, 114, 127, 162, 171, 178, 205, 210, 243, 248, 281, 288, 307, 337, 348, 353, 369, 398, 421, 424, 529, 539, 625, 765, 858, 925, 979, 1013, 1050, 1123], "ζ = 1/2": [-29, 101, 101, 115, 136, 151, 183, 187, 195, 202, 210, 228, 239, 256, 258, 302, 340, 344, 367, 378, 399, 408, 420, 533, 540, 626, 762, 860, 925, 975, 1013, 1048, 1127]}}, "density_of_states": {"bin_width_cm-1": 100, "percent_of_modes": [7, 22, 17, 15, 8, 6, 3, 2, 4, 6, 8, 1], "percent_imaginary": 1.1}, "mean_frequency_cm-1": null, "zero_point_energy_meV_per_atom": null, "vibrational_entropy_J_per_K_mol_atoms": null, "isochoric_heat_capacity_J_per_K_mol_atoms": null}, "structure": {"cell": {"a": 7.051, "b": 9.156, "c": 4.79, "beta": 101.15}, "sites": [["Ca", "4b", 0, 0.1958, 0], ["Cr", "2a", 0.2874, 0, 0.5829], ["P", "2a", 0.7276, 0, 0.4124], ["O", "2a", 0.1395, 0, 0.2708], ["O", "2a", 0.5249, 0, 0.5069], ["O", "2a", 0.8782, 0, 0.6884], ["O", "4b", 0.2375, 0.3616, 0.2355], ["O", "4b", 0.2663, 0.148, 0.7811]], "relaxed_in": "r²SCAN+U (U = 1 eV on Cr)", "starting_structure": "a calculated one from the Open Quantum Materials Database"}, "ground_state": {"method": "r²SCAN+U", "program": "our DFT code", "energy_above_hull_meV_per_atom": 98, "magnetic_order": "ferromagnetic", "kind_of_order_is_decided_in_this_method": false}, "notes_on_the_results": {"notes": ["There are imaginary modes at 2 of the 6 wavevectors that were calculated. The lowest calculated mode is 39i cm⁻¹ at q = (1, 0, 1/2) ≡ (0, 1, 1/2). It has 78% of its kinetic energy on O and 18% on Ca. O moves furthest. So the crystal would distort at 0 K, unless zero-point motion prevents it. Heat can make such a structure stable, which harmonic phonons can't show.", "The sums over the modes don't count as values, since they need every mode to be real. With every imaginary mode, which is 1.1% of all, taken as a real one of the same size, the sums over the zone give a mean frequency of 421 cm⁻¹, a zero-point energy of 78.4 meV per atom, and at 298 K an entropy of 19.9 and a heat capacity of 17.7 J/(K·mol of atoms). The lowest gap in the spectrum runs from 316 to 333 cm⁻¹.", "The forces are those of its calculated ferromagnetic order at 0 K.", "The remaining notes are on the crystal's structure and ground state.", "The magnetic order is undecided, since the lowest states are too close to rank with confidence.", "The gap depends on the order: in r²SCAN+U and on the same k-points, another state, with opposed spins and no net moment, has a gap that is 0.24 eV wider.", "In our tests on oxides of tetravalent or pentavalent Cr, so narrow a gap in r²SCAN with a U was typically a quarter of HSE06's. So it may be several times too narrow, though the only one that we could set against measurement was too wide."]}, "run_times": {"this_property": ["Our DFT code, r²SCAN+U single point, 162 runs (spin-polarised): from 32 s (11 atoms, 384 k-points) to 2.9 min (22 atoms, 192 k-points) on 16 vCPUs, summing to 3.7 h.", "Our DFT code, PBEsol+U single point, 5 runs (11 atoms, spin-polarised): from 7 s (36 k-points, light settings) to 28 s (288 k-points) on 4 vCPUs (Intel Xeon), summing to 67 s.", "Our DFT code, PBEsol+U search for the lowest filling of the orbitals, 2 runs (11 atoms, 16 k-points, spin-polarised, light settings): 6 to 50 s each on 4 vCPUs (Intel Xeon).", "Our DFT code, PBEsol+U relaxation (11 atoms, 128 k-points, spin-polarised, 6 steps): 21 s on 16 vCPUs (Intel Xeon).", "Our DFT code, PBEsol+U single point with band energies, 2 runs (11 atoms, 288 k-points, spin-polarised): 20 s (bands at 15 k-points) and 52 s (bands at 267 k-points) on 16 vCPUs (Intel Xeon).", "Our DFT code, PBEsol+U DFPT permittivity and Born charges with their ground state (11 atoms, 288 k-points, further k-points of its own for the field's response, spin-polarised): 1.7 min on 16 vCPUs (Intel Xeon).", "phonopy, phonon spectrum and thermal properties from given force constants (11 atoms): 5 s on 4 vCPUs (AMD EPYC).", "phonopy, phonon density of states from given force constants (11 atoms): 3 s on 4 vCPUs (AMD EPYC).", "phonopy, phonon dispersion from given force constants (11 atoms): 2 s on 4 vCPUs (AMD EPYC).", "Together these used 59 vCPU-hours."]}}